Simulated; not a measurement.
{"formula": "C8H13NO6", "space_group": "P2_1", "property": "band gap", "method": {"name": "HSE06, without phonons or spin–orbit coupling, but for the values that name the coupling", "program": "dft", "known_error": "In our tests on crystals of molecules or rare-gas atoms, HSE06's gap was 2 to 4.6 eV narrower than our G₀W₀'s and 3.8 narrower than one measured band gap, though 0.3 above one edge of absorption."}, "notes": ["HSE06's band edges were sought on its k-mesh, at points where the ground state's bands lie at or near their edges, and where its own levels pointed to a narrower gap. So a place that symmetry doesn't fix is usually taken from those bands, and is only rough.", "Coordinates of k are in the reciprocal axes of the conventional cell."], "structure": {"cell": {"a": 6.68, "b": 5.399, "c": 12.099, "beta": 96.12}, "sites": [["C", "2a", 0.0856, 0.0095, 0.271], ["C", "2a", 0.1484, 0.5, 0.744], ["C", "2a", 0.153, 0.7394, 0.2599], ["C", "2a", 0.1481, 0.4426, 0.955], ["C", "2a", 0.1882, 0.2228, 0.7259], ["C", "2a", 0.2197, 0.5949, 0.8622], ["C", "2a", 0.2729, 0.6783, 0.3742], ["C", "2a", 0.3258, 0.9344, 0.4186], ["H", "2a", -0.0162, 0.4434, 0.9476], ["H", "2a", 0.128, 0.3889, 0.4213], ["H", "2a", 0.1485, 0.1359, 0.2132], ["H", "2a", 0.1859, 0.6041, 0.5925], ["H", "2a", 0.1742, 0.7884, 0.865], ["H", "2a", 0.1928, 0.1922, 0.6366], ["H", "2a", 0.2003, 0.2519, 0.9528], ["H", "2a", 0.2031, 0.522, 0.0352], ["H", "2a", 0.248, 0.7118, 0.1932], ["H", "2a", 0.3258, 0.1516, 0.7716], ["H", "2a", 0.3468, 0.9404, 0.5092], ["H", "2a", 0.4059, 0.5662, 0.3629], ["H", "2a", 0.4586, 0.0086, 0.384], ["O", "2a", 0.0229, 0.0932, 0.764], ["O", "2a", 0.1515, 0.0819, 0.3825], ["O", "2a", 0.1506, 0.5602, 0.4468], ["O", "2a", 0.2377, 0.6504, 0.6688], ["O", "2a", 0.4579, 0.9263, 0.0857], ["O", "2a", 0.4738, 0.2925, 0.1583], ["N", "2a", 0.4477, 0.6061, 0.8744]], "relaxed_in": "r²SCAN+rVV10", "starting_structure": "a measured one from the Crystallography Open Database"}, "values": {"band_gap_eV": 4.34, "gap_type": "indirect", "valence_top_at": "zone-boundary point k = (0.5, 0, −0.5)", "conduction_bottom_at": "zone-boundary point k = (0.5, 0.5, 0)", "least_direct_gap_eV": 4.42, "least_direct_gap_at": "near k = (0.33, 0.23, −0.42)", "band_gap_with_spin_orbit_eV": 4.34}, "ground_state": {"method": "r²SCAN+rVV10", "program": "dft", "energy_above_hull_meV_per_atom": 340, "band_gap_eV": 2.98, "magnetic_order": "none"}, "notes_on_the_results": {"notes": ["Spin–orbit coupling doesn't change the gap in r²SCAN on this structure, and so is taken not to change HSE06's.", "The remaining notes are on the crystal's structure and ground state.", "Its volume ends 8% smaller than in the measured structure from which it began. The calculation leaves out thermal and zero-point expansion."]}, "run_times": {"this_property": ["HSE06 single point with band energies (56 atoms, 30 k-points, bands at 7 k-points): 49 s on 16 vCPUs (AMD EPYC).", "r²SCAN single point, 2 runs (56 atoms): 10 s (24 k-points) and 20 s (105 k-points) on 16 vCPUs (Intel Xeon).", "r²SCAN single point with band energies, 2 runs (56 atoms, 24 k-points): 19 s (bands at 40 k-points) and 28 s (bands at 62 k-points) on 16 vCPUs (AMD EPYC).", "r²SCAN+SOC single point with band energies (56 atoms, 24 k-points, with a search for the band edges over many further k-points): 84 s on 16 vCPUs (AMD EPYC).", "Together these used 56 vCPU-minutes.", "Of these, the runs added for a study of the band edges with spin–orbit coupling (methods run: r²SCAN, r²SCAN+SOC) used 43 vCPU-minutes.", "A calculation may also rest on runs that weren't added for it."]}}